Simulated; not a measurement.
{"formula": "V2Co2GaSb", "space_group": "I-42d", "property": "spin–orbit splittings at the band edges", "method": {"name": "r²SCAN with spin–orbit coupling", "program": "dft", "known_error": "In our tests on 11 semiconductors with no atom heavier than tellurium, r²SCAN's split-off energies were typically 5% under the measured ones (in Carrier and Wei, arXiv:cond-mat/0403409), while its gaps are usually too narrow, and its spin splittings have had only one test against measurement (Sakano et al., arXiv:1205.3005)."}, "notes": ["The bands, and so the gap, were made self-consistent with spin–orbit coupling, with no atom moved.", "The remaining notes are on the crystal's structure and ground state.", "r²SCAN puts the magnetic metals Cr, Fe and Co too low in energy beside many of their compounds, so one that has been made can seem unstable, most of all where that element is among its competing phases.", "In an intermetallic compound, boride, carbide or silicide of a transition metal, the gap in r²SCAN can be too wide as well as too narrow."], "structure": {"cell": {"a": 5.632, "c": 11.236}, "sites": [["V", "8c", 0, 0, 0.2418], ["Co", "8d", 0.2421, 0.25, 0.125], ["Ga", "4a", 0, 0, 0], ["Sb", "4b", 0, 0, 0.5]], "relaxed_in": "r²SCAN", "starting_structure": "a calculated one from the Open Quantum Materials Database"}, "values": {"r²SCAN_gap_without_the_coupling_eV": 0.75, "r²SCAN_gap_with_the_coupling_eV": 0.72, "valence_top_at": "Γ", "conduction_bottom_at": "Γ", "valence_spin_splitting_meV": 0, "valence_spin_splitting_coefficient_α_eV_Å": "under 0.05", "conduction_spin_splitting_meV": 0, "conduction_spin_splitting_coefficient_α_eV_Å": "under 0.05"}, "ground_state": {"method": "r²SCAN", "program": "dft", "energy_above_hull_meV_per_atom": 82, "magnetic_order": "none"}, "notes_on_the_results": {"notes": ["Without the coupling, neither edge is a threefold level that lies clear of the other bands, so no split-off energy is given.", "Spins at the valence edge: the band's two branches lie within 1 meV of each other. Near Γ they have no splitting that is linear in k, or one with a coefficient under 0.05 eV Å. The fit gives about 0.007, which is too small to be resolved here.", "Spins at the conduction edge: the band's two branches lie within 1 meV of each other. Near Γ they have no splitting that is linear in k, or one with a coefficient under 0.05 eV Å. The fit gives about 0.014, which is too small to be resolved here."]}, "run_times": {"this_property": ["r²SCAN+SOC single point with band energies (12 atoms, 75 k-points, with a search for the band edges over many further k-points): 56 s on 16 vCPUs (AMD EPYC)."]}}